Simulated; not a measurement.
{"formula": "Cs2ReIBr5", "space_group": "I4mm", "property": "effective masses", "method": {"name": "r²SCAN+rVV10 without spin–orbit coupling or phonons, as the bare bands' conductivity masses, averaged over each edge's carriers at 300 K", "program": "The DFT code and BoltzTraP2 26.3.1", "known_error": "We have no test on magnets, whose masses depend strongly on the functional."}, "notes": ["A carrier's mass is the harmonic mean over directions.", "The distance to the next band is the least at one k-point, among the states within 0.1 eV of the edge.", "Spin–orbit coupling on its heavy atoms can change the masses markedly.", "The moments are held in their order, which a real crystal may have lost at 300 K. Another order, even of nearly the same energy, can halve or double a heavy mass.", "Values are capped at 50 mₑ. A heavier mass is only rough, and the interpolation's noise can make it far too light.", "The remaining notes are on the crystal's structure and ground state.", "Without a U, the gap in r²SCAN+rVV10 of a compound with moments on an open d shell can be several times too narrow.", "With spin–orbit coupling a gap in r²SCAN+rVV10 is usually too narrow, so it needn't be nearer the real one than the gap without.", "The magnetic orders were compared without spin–orbit coupling, which is strong on Re, and can change which is lowest.", "r²SCAN+rVV10 can choose the wrong magnetic order, or give one to a crystal that really has none."], "structure": {"cell": {"a": 7.687, "c": 10.653}, "sites": [["Cs", "4b", 0, 0.5, 0], ["Re", "2a", 0, 0, 0.2499], ["I", "2a", 0, 0, -0.0052], ["Br", "2a", 0, 0, 0.4881], ["Br", "8c", 0.2323, 0.2323, 0.2496]], "relaxed_in": "r²SCAN+rVV10", "starting_structure": "a calculated one from the Alexandria database"}, "values": {"electron_mass_mₑ": 2.6, "electron_masses_by_direction_mₑ": {"in the ab plane": 1.7, "along c": "over 50"}, "electron_density_of_states_mass_mₑ": 3.2, "effective_density_of_conduction_states_at_300_K_per_cm3": 1.4e+20, "distance_to_the_next_conduction_band_of_its_spin_eV": 0.04, "hole_mass_mₑ": 3.0, "hole_masses_by_direction_mₑ": {"in the ab plane": 2.3, "along c": 6.8}, "hole_density_of_states_mass_mₑ": 5.1, "effective_density_of_valence_states_at_300_K_per_cm3": 2.9e+20, "distance_to_the_next_valence_band_of_its_spin_eV": 0.0}, "ground_state": {"method": "r²SCAN+rVV10", "program": "dft", "energy_above_hull_meV_per_atom": 7, "magnetic_order": "antiferromagnetic"}, "notes_on_the_results": {"notes": ["Electrons: 1.72 mₑ in the ab plane and 62 along c, with a harmonic mean of 2.55. Their density-of-states mass, with all bands and valleys, is 3.18 mₑ. At the edge's own wavevector, the next band of its spin lies 0.21 eV higher. Among the states within 0.1 eV of the edge, that vertical distance falls to about 0.04 eV.", "The magnetic cell is twice as large as the crystal's primitive cell. That folds the bands, so the next band can be the same one, brought from another wavevector."]}, "run_times": {"this_property": ["r²SCAN+rVV10 single point with band energies, 6 runs (18 atoms, 64 k-points, spin-polarised): from 11 s (bands at 1 k-point) to 2.2 min (bands at 320 k-points) on 16 vCPUs, summing to 6.5 min.", "BoltzTraP2, band interpolation and Boltzmann transport (18 atoms, 16 bands, 337 irreducible k-points): 4 s on 4 vCPUs (AMD EPYC).", "Together these used 1.7 vCPU-hours."]}}